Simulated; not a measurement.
{"formula": "Ir2MoSi", "space_group": "P4/mmm", "property": "Mössbauer parameters", "of": {"nucleus": "193Ir"}, "method": {"name": "r²SCAN", "program": "dft", "known_error": "These runs use the DFT code's usual PAW data, as the ground state did."}, "notes": ["The hyperfine field rests on the calculated magnetic order, leaves out its orbital and dipolar parts, which can be as large, and isn't given as a value. It has hardly been tested at this nucleus, and may be several times off.", "Spin–orbit coupling is left out, which can move the gradients at and beside Ir. In our tests it moved some heavy elements' by next to nothing, and Bi's in Bi₂Se₃ by over half.", "The gradients are those of the magnetic state, whose order, uneven filling of the orbitals or slight distortion can give a site a gradient or an asymmetry that the structure's symmetry forbids."], "caution": "The crystal's structure or ground state is in some doubt; see the notes after the results.", "structure": {"cell": {"a": 2.811, "c": 7.011}, "sites": [["Ir", "2g", 0, 0, 0.2894], ["Mo", "1c", 0.5, 0.5, 0], ["Si", "1d", 0.5, 0.5, 0.5]], "relaxed_in": "r²SCAN", "starting_structure": "a calculated one from the Alexandria database"}, "values": {"sites": {"Ir": {"isomer_shift_mm_per_s": 0.13, "quadrupole_splitting_mm_per_s": -0.2, "Vzz_1e21_V_per_m2": -1.27, "asymmetry": 0, "Vzz_axis": "along c", "contact_hyperfine_field_T": null}}}, "ground_state": {"method": "r²SCAN", "program": "dft", "energy_above_hull_meV_per_atom": 75, "magnetic_order": "antiferromagnetic"}, "notes_on_the_results": {"notes": ["The parameters are for atoms at rest. Velocities are for the γ ray of 73 keV. The splitting has the sign of eQVzz, for the ground level's tabulated quadrupole moment Q of +751 mb (Stone, IAEA, INDC(NDS)-0833, 2021).", "At Ir, a coarser mesh of k-points changes the quadrupole splitting by 0.03 mm/s.", "At Ir the calculation gives a contact hyperfine field of zero.", "By Löwdin's projections in the DFT code, Ir's d orbitals hold 8.02 electrons, and dxy + dx²−y² − (dxz + dyz)/2 − dz² is −0.06, with z along the axis of Vzz. These counts move charge from anions to cations, so they compare only between sites with like neighbours, and to about 0.03 electron. A positive imbalance makes Vzz more positive, but uneven p orbitals, which aren't counted, often outweigh it.", "The isomer shift is against Ir metal, from the density at the nucleus by a straight line that is fitted to the measured shifts of 7 sites. So few sites make the known error itself unsure, and five of them are complex ions, which we calculated in salts of our own choice.", "The remaining notes are on the crystal's structure and ground state.", "Only some starts reach its moments, and DFT often gives such a metal moments that the real one lacks, so this one's may not be real."]}, "run_times": {"this_property": ["r²SCAN single point with electric field gradients (8 atoms, 3,584 k-points, spin-polarised): 54 s on 16 vCPUs (Intel Xeon).", "r²SCAN single point with electric field gradients on a coarser k-mesh as a check (8 atoms, 1,690 k-points, spin-polarised): 2.5 min on 4 vCPUs (Intel Xeon).", "r²SCAN single point (8 atoms, 810 k-points, spin-polarised): 26 s on 4 vCPUs (AMD EPYC).", "Together these used 26 vCPU-minutes."]}}